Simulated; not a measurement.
{"title": "Pd dissolved in CoSi₂", "series": ["Guests in CoSi₂, between the sites", "Guests in CoSi₂, on the Co site", "Guests in CoSi₂, on the Si site", "Pd in silicides, between the sites", "Pd in silicides, on a metal's site", "Pd in silicides, on a non-metal's site"], "method": "Plane-wave PAW DFT in our DFT code, in a neutral periodic cell of the ideal crystal, of fixed size, at 0 K, with no zero-point energy or spin–orbit coupling. The learned potential PET-OMat-S 1.0 proposed starting structures, and gives none of the values. r²SCAN relaxed them with quicker settings: a 2×2×2 k-mesh, a smearing of 0.2 eV, coarser grids, larger cores for a host's late metals, and plane waves that fade out around 390 eV. r²SCAN's energies are single points at those structures, on a 5×5×5 mesh (interpolated from a coarser one) with that cutoff at 510 eV and a search for lower electronic and magnetic states, and are extrapolated from a smearing of 0.1 eV to none. PBEsol, RPBE and optB86b-vdW gave single points on the coarse mesh, with spin only where r²SCAN has moments and with those structures stretched to each one's own lattice, and take r²SCAN's correction for the mesh.", "definitions": "A solution energy is that of putting one guest atom in the crystal, and is positive where that costs energy. The guest comes from face-centred cubic Pd. A removed host atom goes to a reservoir at either of two limits. Each is where the host meets that pure element (hexagonal close-packed Co; diamond-cubic Si) or, if that comes first, where the other element's vacancies cost nothing. Each method has its own limits, which are named as in r²SCAN. These are outer bounds, which ignore antisites, the host's other compounds and any that the guest would form. A relaxation volume is by how much the defect would swell a free crystal, from the cell's pressure. The strain energy is roughly what that swelling would take off the solution energy, and hasn't been taken off. A route's highest saddle includes the making of any vacancy, and so is its activation energy in equilibrium, along its easiest direction. Routes and sites that aren't listed aren't compared, and may be lower.", "known_errors": "These solution energies haven't been checked against measurements. Interstitials' barriers in compounds haven't been checked against measurements. In compounds, activation energies were on average 51% off the measured ones, and 9 of 10 were too high. That misses our mark for the values. In tests, a final mesh 1.6 times as dense moved 9 solution energies by 0.03 eV on average (0.9% of their size, and 0.06 eV at most). Cells of twice the size moved 15 solution energies by 0.05 eV on average (1.4% of their size, and 0.19 eV at most). VASP in our DFT code's place moved 9 solution energies by 0.01 eV on average (0.3% of their size, and 0.03 eV at most).", "doubts": ["Some of these results are doubtful; see the notes after them."], "host": {"name": "CoSi₂", "structure": "fluorite", "space_group": "Fm-3m (225)", "r²SCAN lattice constants, Å": [5.316, 5.316, 5.316], "r²SCAN bulk modulus, GPa": 197, "supercell": "192 sites, at least 15.04 Å from their images", "formation energy, eV per atom": {"r²SCAN": -0.41, "PBEsol": -0.58, "RPBE": -0.41, "optB86b-vdW": -0.45}, "r²SCAN mean Bader charges, e": {"Co": -1.16, "Si": 0.58}, "r²SCAN chemical potentials, in eV from the pure elements'": {"Co-rich": {"Co": 0.0, "Si": -0.62}, "Si-rich": {"Co": -1.23, "Si": 0.0}}}, "sites": {"on the Co site": {"solution energy, eV": {"against pure Co": {"r²SCAN": 0.5, "PBEsol": 0.7, "RPBE": 0.61, "optB86b-vdW": 0.72}, "Co-rich": {"r²SCAN": 0.5, "PBEsol": 0.7, "RPBE": 0.61, "optB86b-vdW": 0.72}, "Si-rich": {"r²SCAN": -0.73, "PBEsol": -1.04, "RPBE": -0.63, "optB86b-vdW": -0.62}}, "agreement": "r²SCAN, PBEsol, RPBE and optB86b-vdW put its value against pure Co from 0.50 to 0.72 eV, a spread of 44% of r²SCAN's value.", "in r²SCAN": {"guest's nearest atoms' distances, Å": {"Si": [2.45, 2.45, 2.45, 2.45, 2.45, 2.45, 2.45, 2.45]}, "guest's Bader charge, e": -1.46, "guest's Bader volume, Å³": 18.9, "guest's moment, μB": 0.0, "relaxation volume, Å³": 8.3, "those distances in the perfect crystal, Å": {"Si": [2.3, 2.3, 2.3, 2.3, 2.3, 2.3, 2.3, 2.3]}, "guest's distance from the site, Å": 0.0, "largest move of a host atom, Å": 0.15, "strain energy of the fixed cell, eV": 0.02, "atoms around the guest (x y z from it, Å)": "Si 1.41 -1.41 -1.41; Si 1.41 1.41 -1.41; Si -1.41 1.42 -1.41; Si -1.41 -1.41 1.42; Si 1.41 -1.41 1.42; Si -1.42 1.41 1.41; Si -1.42 -1.41 -1.41; Si 1.41 1.42 1.42"}}, "on the Si site": {"solution energy, eV": {"against pure Si": {"r²SCAN": 1.35, "PBEsol": 1.41, "RPBE": 1.16, "optB86b-vdW": 1.2}, "Co-rich": {"r²SCAN": 0.74, "PBEsol": 0.54, "RPBE": 0.54, "optB86b-vdW": 0.53}, "Si-rich": {"r²SCAN": 1.35, "PBEsol": 1.41, "RPBE": 1.16, "optB86b-vdW": 1.2}}, "agreement": "r²SCAN, PBEsol, RPBE and optB86b-vdW put its value against pure Si from 1.16 to 1.41 eV, a spread of 19% of r²SCAN's value.", "in r²SCAN": {"guest's nearest atoms' distances, Å": {"Co": [2.36, 2.36, 2.36, 2.37], "Si": [2.7, 2.7, 2.7, 2.7, 2.7, 2.7]}, "guest's Bader charge, e": -0.34, "guest's Bader volume, Å³": 16.0, "guest's moment, μB": 0.0, "relaxation volume, Å³": 5.1, "those distances in the perfect crystal, Å": {"Co": [2.3, 2.3, 2.3, 2.3], "Si": [2.66, 2.66, 2.66, 2.66, 2.66, 2.66]}, "guest's distance from the site, Å": 0.0, "largest move of a host atom, Å": 0.06, "strain energy of the fixed cell, eV": 0.01, "atoms around the guest (x y z from it, Å)": "Co -1.37 1.36 1.36; Co 1.36 -1.37 1.37; Co 1.36 1.37 -1.37; Co -1.37 -1.37 -1.36; Si 0.00 0.00 -2.70; Si 2.70 0.00 0.00; Si 0.00 2.70 0.00; Si 0.00 -2.70 0.00; Si -2.70 0.00 0.00; Si 0.00 0.00 2.70"}}, "added, as an interstitial": {"solution energy, eV": {"r²SCAN": -0.1, "PBEsol": -0.23, "RPBE": -0.01, "optB86b-vdW": 0.05}, "agreement": "r²SCAN, PBEsol, RPBE and optB86b-vdW put it from -0.23 to 0.05 eV, a spread of 280% of r²SCAN's value, and differ on its sign.", "in r²SCAN": {"form": "The guest is on a site of Co, 0.01 Å from its centre. An atom of Co (5.9 Å from the guest) lies off the sites, 2.41 Å from an atom of Si.", "guest's nearest atoms' distances, Å": {"Si": [2.44, 2.44, 2.45, 2.45, 2.45, 2.45, 2.45, 2.45]}, "guest's Bader charge, e": -1.48, "guest's Bader volume, Å³": 19.0, "guest's moment, μB": 0.0, "relaxation volume, Å³": 11.0, "atoms around the guest (x y z from it, Å)": "Si 1.41 1.41 -1.40; Si 1.41 1.41 1.40; Si 1.40 -1.42 1.41; Si 1.41 -1.42 -1.41; Si -1.43 1.40 1.41; Si -1.42 -1.42 1.40; Si -1.43 1.41 -1.41; Si -1.43 -1.42 -1.40", "strain energy of the fixed cell, eV": 0.03}}}, "compared": {"Co-rich": {"lowest of these sites": {"r²SCAN": "interstitial", "PBEsol": "interstitial", "RPBE": "interstitial", "optB86b-vdW": "interstitial"}, "each route's highest saddle over the guest on its lowest site, eV": {"as an interstitial": {"r²SCAN": 2.89, "PBEsol": 2.86, "RPBE": 2.55, "optB86b-vdW": 2.66}, "by Si vacancies": {"r²SCAN": 3.47, "PBEsol": 3.42, "RPBE": 2.75, "optB86b-vdW": 2.91}}, "lowest of these routes": {"r²SCAN": "as an interstitial", "PBEsol": "as an interstitial", "RPBE": "as an interstitial", "optB86b-vdW": "as an interstitial"}}, "Si-rich": {"lowest of these sites": {"r²SCAN": "Co site", "PBEsol": "Co site", "RPBE": "Co site", "optB86b-vdW": "Co site"}, "each route's highest saddle over the guest on its lowest site, eV": {"as an interstitial": {"r²SCAN": 3.53, "PBEsol": 3.67, "RPBE": 3.17, "optB86b-vdW": 3.33}, "by Si vacancies": {"r²SCAN": 5.34, "PBEsol": 5.96, "RPBE": 4.61, "optB86b-vdW": 4.92}}, "lowest of these routes": {"r²SCAN": "as an interstitial", "PBEsol": "as an interstitial", "RPBE": "as an interstitial", "optB86b-vdW": "as an interstitial"}}}, "notes_on_the_results": {"doubts": ["The route as an interstitial has doubts, which its own record lists.", "The route by Si vacancies has doubts, which its own record lists."]}, "run_times": ["r²SCAN relaxation of the perfect supercell, in our DFT code (192 atoms): 121 s on 16 vCPUs (AMD EPYC).", "r²SCAN single points at the full cutoff, on the fine mesh with a search for lower electronic states, and on the coarse mesh, in our DFT code, 3 runs (192 atoms): 790 to 4,196 s each on 32 vCPUs (AMD EPYC, Intel Xeon).", "single points in PBEsol, RPBE, optB86b-vdW, in our DFT code, 3 runs (192 atoms): 211 to 488 s each on 8 vCPUs (AMD EPYC).", "relaxations of a reference crystal or molecule in each functional, in our DFT code, 8 runs (1 to 8 atoms): 6 to 29 s each on 8 vCPUs (AMD EPYC, Intel Xeon).", "a search for single sites' forms with the learned potential PET-OMat-S 1.0, which only proposes structures, 2 runs (192 atoms): 62 to 115 s each on 4 vCPUs (AMD EPYC, Intel Xeon).", "r²SCAN relaxations of one site, in our DFT code, 2 runs (192 atoms): 101 to 128 s each on 8 vCPUs (AMD EPYC).", "a search for forms and paths with the learned potential PET-OMat-S 1.0, which only proposes structures, 2 runs (193 atoms): 2,903 to 3,450 s each on 8 vCPUs (AMD EPYC).", "a stretch of the search for the lowest path, which is many r²SCAN relaxations and elastic bands, in our DFT code, 10 runs (193 atoms): 15 to 4,118 s each on 16 vCPUs (AMD EPYC, Intel Xeon).", "a stretch of the search for the lowest path, which is many r²SCAN relaxations and elastic bands, in our DFT code (193 atoms): 234 s on one H100.", "r²SCAN single points at the full cutoff, on the fine mesh with a search for lower electronic states, and on the coarse mesh, in our DFT code, 9 runs (193 atoms): 65 to 109 s each on one H100.", "single points in PBEsol, RPBE, optB86b-vdW, in our DFT code (193 atoms): 145 s on one H100."]}